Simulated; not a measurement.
{"formula": "SrMg2Sb2", "space_group": "P-3m1", "property": "point defect", "of": {"defect": "O on Sb's site"}, "method": {"name": "HSE06 supercell at one k-point, with the atoms held where r²SCAN+rVV10 left them after a search in PBEsol, and corrected for its size", "program": "VASP 6.6.1, with our DFT code for the band gap and the permittivities, and pydefect 0.10.1 for the correction"}, "notes": ["Charges from +1 to −1 were calculated, in a supercell of 50 atoms whose images lie 11.3 Å apart. There, at one mean-value k-point, away from Γ, VASP relaxed eleven defect structures with PBEsol, and then, with r²SCAN+rVV10, the best at each charge that the defect held. A relaxation stops, often at its first step in the second functional, once it is predicted to gain under 4 meV more in the first or 8 meV in the second, and that gain is counted. One that runs out of steps may have up to 50 meV left. The size correction (after Kumagai and Oba) uses a static permittivity of 13.2 to 14.6 by axis.", "Only the nearest neighbours are listed, so longer bonds may be left out.", "The remaining notes are on the crystal's structure and ground state.", "The gap in r²SCAN+rVV10 is typically 20 to 30% too narrow, by our tests.", "With spin–orbit coupling a gap in r²SCAN+rVV10 is usually too narrow, so it needn't be nearer the real one than the gap without."], "values": {"host_band_gap_eV": 1.5, "stable_charges": [1, 0, -1], "transition_levels": [{"charges": "+1/0", "above_valence_band_eV": 1.0, "below_conduction_band_eV": 0.5}, {"charges": "0/-1", "above_valence_band_eV": 1.38, "below_conduction_band_eV": 0.12}]}, "structure": {"cell": {"a": 4.708, "c": 7.821}, "sites": [["Sr", "1a", 0, 0, 0], ["Mg", "2d", "1/3", "2/3", 0.3723], ["Sb", "2d", "1/3", "2/3", 0.7429]], "relaxed_in": "r²SCAN+rVV10", "starting_structure": "a measured one from the Crystallography Open Database"}, "ground_state": {"method": "r²SCAN+rVV10", "program": "our DFT code", "energy_above_hull_meV_per_atom": 0, "magnetic_order": "none"}, "notes_on_the_results": {"notes": ["VASP then ran HSE06 on three of the defect's structures and on the perfect cell, with the atoms held. Those are the states that were stable in r²SCAN or might become so, and the hybrid hasn't tested any other charge. The valence-band top is the perfect cell's highest level, moved by r²SCAN's step from its k-point to the true top, and the gap of 1.5 eV is HSE06's by our DFT code. These values leave out spin–orbit coupling, which narrows the ground state's gap by 0.21 eV.", "As the Fermi level rises through the gap, the defect's charge goes from +1 to 0, then −1. (+1/0) lies 1.00 eV above the valence-band top and 0.50 eV below the conduction-band bottom. (0/−1) lies 1.38 eV above the valence-band top and 0.12 eV below the conduction-band bottom.", "Counting from the valence-band top, the study from r²SCAN+rVV10's energies, in the same gap, has (+1/0) at 0.92 eV; (0/−1) at 1.38 eV.", "At a charge of +1, it has 4 Mg at 2.05 to 2.13 Å, where Sb had 4 Mg at 2.86 to 2.90 Å and 3 Sr at 3.38 Å (of which 3 Sr are now 4.37 Å away), and lies 1.1 Å off the site. At a charge of 0, with one unpaired electron and 46% of the atoms' spin on one O and three Sr, it has 4 Mg at 2.01 to 2.09 Å, where Sb had 4 Mg at 2.86 to 2.90 Å and 3 Sr at 3.38 Å (of which 3 Sr are now 4.32 Å away), and lies 1.2 Å off the site. At a charge of −1, it has 4 Mg at 1.98 to 2.04 Å, where Sb had 4 Mg at 2.86 to 2.90 Å and 3 Sr at 3.38 Å (of which 3 Sr are now 4.30 to 4.42 Å away), and lies 1.3 Å off the site, and 2 Mg atoms have moved 0.8 Å towards the defect's site."], "on_the_method": {"known_error": "Twenty donors' levels were 0.13 eV from measured ones on average, but the eight deeper than 0.1 eV were 0.3 off and the worst 1.2."}}, "run_times": {"this_property": ["Our DFT code, r²SCAN single point, 2 runs (5 atoms): 5 s (75 k-points) and 7 s (288 k-points) on 4 vCPUs (AMD EPYC).", "Our DFT code, r²SCAN single point with band energies, 2 runs (5 atoms, 75 k-points): 6 s (bands at 22 k-points) and 9 s (bands at 68 k-points) on 4 vCPUs (AMD EPYC).", "Our DFT code, HSE06 single point with band energies (5 atoms, 144 k-points, bands at 1 k-point): 16 s on 16 vCPUs (AMD EPYC).", "Our DFT code, r²SCAN single point with band energies (5 atoms, 144 k-points, bands at 4 k-points): 3 s on 4 vCPUs (AMD EPYC).", "Our DFT code, r²SCAN DFPT Γ-point phonons, permittivity and Born charges with their ground state (5 atoms, 144 k-points, 405-point k-mesh for the density and further k-points of its own for the field's response): 48 s on 16 vCPUs (Intel Xeon).", "pydefect, finite-size charge corrections, 12 runs: 2 to 4 s each on 4 vCPUs (AMD EPYC), summing to 31 s.", "Its runs, timed or not, include those on the perfect crystal, and the semilocal search for the defect's structures."]}}